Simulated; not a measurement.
{"formula": "IrPd4In5", "space_group": "P4/mmm", "property": "Bader charges", "method": {"name": "r²SCAN, with Bader's analysis of the density", "program": "our DFT code", "known_error": "In our tests on over 100 crystals, our DFT code's and VASP's mean charges of an element differed by 0.01 e in the median, and by about 0.3 e at most, in perchlorates, where our DFT code's match a calculation with all the electrons."}, "notes": ["Sites are numbered by element in the order of the structure's list, and are given only where an element's atoms differ by 0.05 e or more.", "A Bader charge is not an oxidation state: in a salt it's usually smaller, and in an alloy it also counts how the atoms share the space.", "Our own script averages the atoms' charges, and gives any maximum of the density on a bond between two like atoms of a non-metal or metalloid to those atoms.", "Electrons between the atoms, as in an electride, count as an atom's unless the density has a maximum there.", "The values leave out spin–orbit coupling."], "structure": {"cell": {"a": 3.178, "c": 17.104}, "sites": [["Ir", "1a", 0, 0, 0], ["Pd", "2g", 0, 0, 0.1995], ["Pd", "2g", 0, 0, 0.4002], ["In", "1d", 0.5, 0.5, 0.5], ["In", "2h", 0.5, 0.5, 0.0991], ["In", "2h", 0.5, 0.5, 0.3001]], "relaxed_in": "r²SCAN", "starting_structure": "a calculated one from the Alexandria database"}, "values": {"mean_charges_e": {"Ir": -0.96, "Pd": -0.61, "In": 0.68}, "charges_of_unlike_sites_e": {"In1": 0.62, "In2": 0.78, "In3": 0.61}, "mean_basin_volumes_Å3": {"Ir": 20.6, "Pd": 18.4, "In": 15.8}}, "ground_state": {"method": "r²SCAN", "program": "our DFT code", "energy_above_hull_meV_per_atom": 31, "magnetic_order": "none"}, "run_times": {"this_property": ["Our DFT code, r²SCAN single point with Bader charges (10 atoms, 484 k-points): 23 s on 4 vCPUs (AMD EPYC)."]}}